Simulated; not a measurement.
{"formula": "Fe4Pd5Au", "space_group": "P4/mmm", "property": "relaxed structure and formation energy", "method": {"name": "r²SCAN", "program": "dft", "known_error": "On magnetic metals in our tests, it missed measured formation enthalpies by 0.08 eV per atom and volumes by 2% on average. Its competing phases and elements may have used any of our builds. Put on one zero, their energies agreed within 0.13 meV per atom in nine of ten, but about one magnetic run in fifty ended in another state."}, "notes": ["A learned potential took the relaxation's first steps, and DFT finished it. No distortion of lower symmetry was looked for, except any that an order of spins or orbitals brings, so the crystal may be unstable against one.", "The values with spin–orbit coupling rest on a further run, with no atom moved and the spins started along c. All the others leave it out.", "The hull is built from a list of measured and predicted phases of these elements, in the same method. Most of those were relaxed by a learned potential and then loosely by DFT, which in a few left the potential's cell as it was.", "In our tests the cohesive energies of 22 transition metals missed by 0.4 eV per atom on average, and a compound carries its elements' errors in proportion.", "The states at the Fermi level are averaged over about 0.1 eV.", "A label such as Fe1 counts that element's sites, in the structure's order.", "The formation energy is relative to ferromagnetic bcc Fe, fcc Pd (ferromagnetic in r²SCAN, unlike the real metal; the moments lower that metal by about 10 meV per Pd atom) and fcc Au.", "Our list of phases has no other structure of this formula, so none was compared.", "r²SCAN puts the magnetic metals Cr, Fe and Co too low in energy beside many of their compounds, so one that has been made can seem unstable, most of all where that element is among its competing phases. In our tests, the formation energies of CoSb, Co₂P, Zr₂Co, HfCo₂, FeGe, FeSi and Cr₃Si lay about 0.1 to 0.2 eV per atom above measured ones, but those of Pt's alloys with Cr or Fe (CrPt₃, FePt, FePt₃ and Fe₃Pt) lay about as far below.", "r²SCAN can give a metal moments that are too large, or that the real one lacks, and can choose the wrong order."], "caution": "Some of these results are doubtful; see the notes after them.", "structure": {"cell": {"a": 2.74, "c": 18.966}, "sites": [["Fe", "2g", 0, 0, 0.0973], ["Fe", "2g", 0, 0, 0.2919], ["Pd", "1c", 0.5, 0.5, 0], ["Pd", "2h", 0.5, 0.5, 0.1944], ["Pd", "2h", 0.5, 0.5, 0.386], ["Au", "1b", 0, 0, 0.5]], "relaxed_in": "r²SCAN", "before_relaxation": {"source": "a calculated one from the Alexandria database", "space_group": "P4/mmm", "cell": {"a": 2.75, "c": 19.127}, "sites": [["Fe", "2g", 0, 0, 0.0973], ["Fe", "2g", 0, 0, 0.2917], ["Pd", "1c", 0.5, 0.5, 0], ["Pd", "2h", 0.5, 0.5, 0.1943], ["Pd", "2h", 0.5, 0.5, 0.3857], ["Au", "1b", 0, 0, 0.5]]}}, "values": {"formation_energy_eV_per_atom": -0.124, "energy_above_hull_meV_per_atom": 15, "cohesive_energy_eV_per_atom": 4.38, "band_gap_eV": 0.0, "states_at_fermi_level_per_eV_per_atom": 0.65, "unenhanced_sommerfeld_coefficient_mJ_per_K2_per_mol_of_atoms": 1.52, "density_g_per_cm3": 11.11, "volume_Å3_per_atom": 14.23, "magnetic_order": "ferromagnetic", "kind_of_order_is_decided_in_this_method": false, "net_moment_μB_per_formula_unit": 14.3, "formation_energy_with_spin_orbit_eV_per_atom": -0.124, "band_gap_with_spin_orbit_eV": 0.0, "states_at_fermi_level_with_spin_orbit_per_eV_per_atom": 0.65, "dimensions_of_bonding": 3, "is_polar": false, "nearest_neighbours_Å": {"Fe–Pd": 2.63, "Au–Au": 2.74}, "neighbours": {"Fe1": "8 Pd at 2.67 Å and 4 Fe at 2.74 Å [cuboctahedron]", "Fe2": "8 Pd (4 at 2.63 and 4 at 2.68 Å) and 4 Fe at 2.74 Å [cuboctahedron]", "Pd1": "8 Fe at 2.67 Å and 4 Pd at 2.74 Å [cuboctahedron]", "Pd2": "8 Fe (4 at 2.67 and 4 at 2.68 Å) and 4 Pd at 2.74 Å [cuboctahedron]", "Pd3": "4 Fe at 2.63 Å, 4 Pd at 2.74 Å and 4 Au at 2.90 Å [cuboctahedron]", "Au": "4 Au at 2.74 Å and 8 Pd at 2.90 Å [cuboctahedron]"}, "shortest_distances_of_other_pairs_Å": {"Fe–Au": 3.95}, "lowest_mixture_of_other_formulas": [{"formula": "FePd2Au", "space_group": "P4/mmm", "share_of_atoms": 0.4, "formation_energy_eV_per_atom": -0.16, "structure_is_from": "OQMD"}, {"formula": "FePd2", "space_group": "I4/mmm", "share_of_atoms": 0.36, "formation_energy_eV_per_atom": -0.161, "structure_is_from": "Alexandria"}, {"formula": "Fe3Pd", "space_group": "P4/nmm", "share_of_atoms": 0.24, "formation_energy_eV_per_atom": -0.07, "structure_is_from": "our own calculations"}], "energy_above_that_mixture_meV_per_atom": 15}, "notes_on_the_results": {"notes": ["The magnetic order is undecided, since the lowest states are too close to rank with confidence."]}, "run_times": {"relaxation_and_ground_state": ["The learned potential PET-OMat, first guess at the structure, which DFT may not use (10 atoms): 10 s on 4 vCPUs (AMD EPYC).", "r²SCAN single point, 11 runs (10 atoms): from 13 s (72 k-points, spin-polarised) to 39 s (392 k-points, spin-polarised, light settings) on 4 vCPUs (AMD EPYC), summing to 5.2 min.", "r²SCAN single point, 17 runs (spin-polarised): from 13 s (10 atoms, 676 k-points) to 78 s (40 atoms, 128 k-points, light settings) on 16 vCPUs (AMD EPYC), summing to 7.0 min.", "r²SCAN relaxation (10 atoms, 256 k-points, spin-polarised, 5 steps): 10 s on 16 vCPUs (AMD EPYC).", "r²SCAN single point, 7 runs (20 atoms, spin-polarised): from 36 s to 53 s (both of those: 200 k-points, light settings) on 16 vCPUs (AMD EPYC), summing to 5.0 min.", "r²SCAN relaxation, 2 runs (20 atoms, spin-polarised): 2.1 min (243 k-points, 6 steps) and 4.2 min (169 k-points, 9 steps) on 16 vCPUs (AMD EPYC).", "r²SCAN single point with band energies (10 atoms, 676 k-points, bands at 177 k-points, spin-polarised): 33 s on 16 vCPUs (AMD EPYC).", "r²SCAN single point with density of states (10 atoms, 162 k-points, 1,296-point k-mesh for the density of states, spin-polarised): 20 s on 16 vCPUs (AMD EPYC).", "r²SCAN+SOC single point with density of states (10 atoms, 162 k-points, 1,296-point k-mesh for the density of states): 39 s on 16 vCPUs (AMD EPYC).", "Together these used 5.7 vCPU-hours."]}}